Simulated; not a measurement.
{"formula": "WMoS4", "space_group": "Cmm2", "property": "Pockels effect", "method": {"name": "r²SCAN perturbation theory for χ⁽²⁾, the Raman tensors and the Born charges, and r²SCAN+rVV10 finite displacements for the vibrations at Γ, in a clamped cell at 0 K and at low optical frequency", "program": "The DFT code, with our own scripts for combining those by Veithen, Gonze and Ghosez's formula", "known_error": "In our tests on three crystals whose gaps in r²SCAN are under 1.5 eV, CdSe's r was 0.9 times the measured one, GaAs's 1.4 times, and CuCl's had the wrong sign."}, "notes": ["r is in Voigt's notation, with x, y and z along a, b and c. Symmetry gives the entries that aren't listed, and all change sign in the inverted crystal.", "Each largest value is over all polarisations of the light and directions of the field. The field's sense, which isn't given, is the one that makes r positive, and its parts' signs follow that.", "A field E changes the refractive index n by −n³rE/2.", "The values leave out spin–orbit coupling."], "caution": "The crystal's structure or ground state is in some doubt; see the notes after the results.", "structure": {"cell": {"a": 3.179, "b": 12.644, "c": 5.488}, "sites": [["W", "2a", 0, 0, 0], ["Mo", "2b", 0, 0.5, 0.4978], ["S", "4e", 0, 0.1233, 0.3318], ["S", "4e", 0, 0.3769, 0.833]], "relaxed_in": "r²SCAN+rVV10", "starting_structure": "a calculated one from the Open Quantum Materials Database"}, "values": {"largest_r_pm_per_V": 0.39, "largest_n3r_pm_per_V": 19.8, "largest_n3r_over_the_permittivity_along_the_field_pm_per_V": 1.47, "of_the_largest_r": {"light_polarised": "at θ = 61° from z and φ = 0° from x", "field": "at θ = 56° from z and φ = 0° from x", "electrons_part_pm_per_V": 0.31, "ions_part_pm_per_V": 0.07, "clamped_permittivity_along_the_field": 13.9, "vibrations_that_give_most": [{"frequency_cm-1": 380, "part_pm_per_V": 0.04, "kinetic_energy": "59% on S and 39% on Mo"}, {"frequency_cm-1": 373, "part_pm_per_V": 0.02, "kinetic_energy": "70% on S, 18% on Mo and 12% on W"}, {"frequency_cm-1": 344, "part_pm_per_V": 0.01, "kinetic_energy": "75% on S and 23% on W"}]}, "of_the_largest_n3r_over_the_permittivity": {"light_polarised": "at θ = 68° from z and φ = 1° from x", "field": "at θ = 55° from z and φ = −49° from x", "refractive_index": 3.719, "r_pm_per_V": 0.3, "electrons_part_pm_per_V": 0.24, "ions_part_pm_per_V": 0.06, "clamped_permittivity_along_the_field": 10.6, "vibrations_that_give_most": [{"frequency_cm-1": 373, "part_pm_per_V": 0.03, "kinetic_energy": "70% on S, 18% on Mo and 12% on W"}, {"frequency_cm-1": 380, "part_pm_per_V": 0.02, "kinetic_energy": "59% on S and 39% on Mo"}]}, "r_pm_per_V": {"r13": -0.38, "r51": -0.38, "r33": 0.32, "r23": 0.31, "r42": 0.11}, "electrons_parts_pm_per_V": {"r13": -0.3, "r51": -0.3, "r33": 0.2, "r23": 0.25, "r42": 0.1}, "ions_parts_pm_per_V": {"r13": -0.08, "r51": -0.07, "r33": 0.11, "r23": 0.05, "r42": 0.01}, "refractive_indices_for_light_polarised": {"along a": 3.725, "along b": 2.305, "along c": 3.696}}, "ground_state": {"method": "r²SCAN+rVV10", "program": "dft", "energy_above_hull_meV_per_atom": 3, "magnetic_order": "none"}, "notes_on_the_results": {"notes": ["The electrons' response keeps r²SCAN's own gap, which is about 1.2 eV on its k-mesh, though a mesh can miss the band edges. The cell is clamped, as above its acoustic resonances, so the part that a piezoelectric strain adds is left out.", "The product n³r is largest for about the same light and field as r.", "The remaining notes are on the crystal's structure and ground state.", "In a separate calculation of its elastic constants at 0 K, a strain lowered the structure's energy, so it came out mechanically unstable. These values are for it undistorted.", "At its size, the gap in r²SCAN+rVV10 is typically 20 to 40% too narrow, by our tests, and can be under half the real one."]}, "run_times": {"this_property": ["r²SCAN DFPT Raman tensors and χ⁽²⁾ with their ground state (6 atoms, 245 k-points, 1,352-point k-mesh for the density and further k-points of its own for the field's response): 1.9 min on 16 vCPUs (AMD EPYC).", "r²SCAN+rVV10 finite-difference Γ-point phonons with their ground state (6 atoms, 160 k-points): 29 s on 16 vCPUs (AMD EPYC).", "r²SCAN DFPT permittivity and Born charges with their ground state (6 atoms, 160 k-points, further k-points of its own for the field's response): 11 s on 16 vCPUs (AMD EPYC).", "Together these used 40 vCPU-minutes."]}}